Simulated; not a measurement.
{"formula": "GeSi", "crystal": "ordered SiGe", "space_group": "F-43m", "property": "how much a point defect lowers the lattice thermal conductivity", "of": {"defect": "Gd on Si's site", "site": "4c (0.25, 0.25, 0.25)", "charge": -1, "unpaired_electrons": 0, "masses_amu": {"Gd": 157.2, "Si": 28.1}, "1e20_per_cm3_as_percent_of_the_atoms": 0.21}, "method": {"programs": "VASP 6.6.1, with our own scripts for the relaxations and force constants", "steps": ["The defect's spin and starting structure were taken from a separate search of ours in VASP, among several structures. By that search's energies in r²SCAN, set against HSE06's band edges, this is its stable charge for Fermi levels from 0.5 to 1.09 eV above the valence-band top, in a gap of 1.09 eV.", "The aim was to relax it in r²SCAN in supercells of 64 and 216 sites, and in HSE06 and PBEsol in 64, in a uniform background charge, and to take its force constants from moving the nearby atoms by ±0.02 Å, for its scattering of phonons. The runs have a cutoff of 420 eV and one k-point, away from Γ, but for r²SCAN's relaxation in the small supercell, which has 4 symmetric ones."], "sites_in_the_supercells": {"small": 64, "large": 216}}, "no_result": "Its force constants in r²SCAN, in the small supercell, leave one distortion unstable, but relaxing along that gained under 1 meV. So either its well is too flat for these force constants to resolve, or the single k-point has softened it, and no harmonic scattering rates can be given.", "structure": {"host": {"cell_in_Å": {"r²SCAN": {"a": 5.553}, "HSE06": {"a": 5.546}, "PBEsol": {"a": 5.56}}, "sites_in_r²SCAN": [["Ge", "4a", 0.0, 0.0, 0.0], ["Si", "4c", 0.25, 0.25, 0.25]], "starting_structure": "a calculated one from the Materials Project"}}, "notes": ["VASP prints its BRMIX warning once in a charged cell's first, rough run, since that starts from neutral atoms' density. That one is harmless."], "run_times": ["r²SCAN relaxation in VASP, 2 runs (64 atoms): 364 to 690 s each on 32 vCPUs (AMD EPYC, Intel Xeon).", "r²SCAN relaxation in VASP, 2 runs (64 atoms): 63 to 64 s each on 16 vCPUs (AMD EPYC).", "r²SCAN force constants in VASP, 2 runs (64 atoms): 1,996 to 2,136 s each on 16 vCPUs (AMD EPYC, Intel Xeon).", "the change in the force constants, and the supercell's stability, 2 runs: 2 s each on 4 vCPUs (AMD EPYC)."]}